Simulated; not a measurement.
{"formula": "BaAg2SnTeS3", "space_group": "P1", "property": "electronic permittivity and Born charges", "method": {"name": "HSE06 perturbation theory, with the ions held, on the structure from r²SCAN+rVV10", "program": "dft", "known_error": "In our tests of HSE06 on 19 crystals without moments, the electronic permittivity was typically 2% from the measured one, and at worst 35% too low."}, "notes": ["The indices and the reflectance, at normal incidence, hold well below the gap and above the vibrations, and the polarisability is by Clausius and Mossotti's relation. A single permittivity is a mean over directions, and the single index and the reflectance follow from the mean electronic permittivity. The principal indices are listed lowest first, and the birefringence is their spread.", "Tensors have x along a and y in the plane of a and b, and a Born tensor is that of the atom at its site's listed position, with a row for each direction of the field. An element's sites are numbered in the structure's order.", "The structure's stability wasn't tested in HSE06.", "The values leave out spin–orbit coupling.", "The remaining notes are on the crystal's structure and ground state.", "r²SCAN+rVV10 puts Cu's and Ag's filled d levels too high, so such a compound's gap is typically 0.6 to 1.1 eV too narrow, and can close."], "caution": "Some of these results are doubtful; see the notes after them.", "structure": {"cell": {"a": 6.389, "b": 6.461, "c": 6.669, "alpha": 112.55, "beta": 114.4, "gamma": 99.25}, "sites": [["Ag", "1a", 0, 0, 0], ["Ag", "1a", 0.3959, 0.3337, 0.018], ["Ba", "1a", 0.2113, 0.6538, 0.5408], ["Sn", "1a", 0.661, 0.1116, 0.4729], ["Te", "1a", 0.0372, 0.5102, 0.9189], ["S", "1a", 0.2908, 0.143, 0.4709], ["S", "1a", 0.6545, 0.1035, 0.1055], ["S", "1a", 0.7195, 0.7677, 0.5132]], "relaxed_in": "r²SCAN+rVV10", "starting_structure": "a calculated one from the Open Quantum Materials Database"}, "values": {"electronic_permittivity": 6.4, "refractive_index": 2.53, "principal_refractive_indices": [2.394, 2.54, 2.649], "birefringence": 0.255, "reflectance_below_the_gap": 0.188, "electronic_polarisability_Å3_per_formula_unit": 32.9, "electronic_permittivity_tensor": [[6.0, -0.36, 0.3], [-0.36, 6.34, -0.09], [0.3, -0.09, 6.86]], "born_charges_e": [{"site": "Ag1", "mean": 1.27, "tensor": [[1.1, -0.28, 0.14], [-0.19, 1.36, -0.16], [-0.04, -0.13, 1.34]]}, {"site": "Ag2", "mean": 0.92, "tensor": [[0.78, -0.22, -0.06], [-0.35, 0.6, 0.18], [0.04, -0.03, 1.38]]}, {"site": "Ba", "mean": 2.83, "tensor": [[2.83, 0.09, -0.28], [0.14, 2.87, 0.08], [-0.2, 0.13, 2.8]]}, {"site": "Sn", "mean": 3.09, "tensor": [[2.96, 0.2, 0.32], [0.14, 3.04, -0.11], [0.43, -0.08, 3.28]]}, {"site": "Te", "mean": -1.54, "tensor": [[-1.17, -0.17, -0.08], [-0.1, -1.48, 0.14], [0.06, 0.11, -1.98]]}, {"site": "S1", "mean": -2.27, "tensor": [[-2.58, 0.23, 0.14], [0.23, -2.17, -0.05], [-0.16, 0.06, -2.07]]}, {"site": "S2", "mean": -2.07, "tensor": [[-1.85, -0.11, 0.05], [-0.12, -1.62, 0.25], [0.12, 0.18, -2.76]]}, {"site": "S3", "mean": -2.22, "tensor": [[-2.07, 0.26, -0.23], [0.25, -2.6, -0.33], [-0.25, -0.24, -2.0]]}]}, "ground_state": {"method": "r²SCAN+rVV10", "program": "dft", "energy_above_hull_meV_per_atom": 56, "magnetic_order": "none"}, "notes_on_the_results": {"notes": ["Where the gap without exact exchange is narrow or closed, as it is here, HSE06's electronic permittivity can be far off."]}, "run_times": {"this_property": ["HSE06 single point (8 atoms, 48 k-points): 17 s on 16 vCPUs (AMD EPYC).", "HSE06 DFPT permittivity and Born charges with their ground state (8 atoms, 48 k-points, 4×4×4 k-mesh for the field's response in a reduced basis, 8×8×8 k-mesh for the sum of the electric susceptibility, 2×2×2 k-mesh for the exact exchange in that response): 12 min on 32 vCPUs (AMD EPYC).", "Together these used 6.5 vCPU-hours."]}}